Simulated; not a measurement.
{"formula": "SrLa8Co2", "space_group": "C2/m", "property": "orbital make-up of the electronic states", "method": {"name": "r²SCAN, with Löwdin's projections of the states", "program": "our DFT code", "known_error": "In our tests on 61 crystals, our DFT code and VASP agreed within 0.05 eV on a centre and 1 point on a share nine times in ten, but another choice of orbitals often changes a share by 10 to 60% of itself, and typically moves a centre by 0.1 eV, or by 0.3 for an early metal's d and 0.7 for a metal's p."}, "notes": ["Our DFT code projects the states on free atoms' orbitals, made orthogonal by Löwdin's method, and our own script averages over energy, so counts and shares are approximate.", "A shell's centre is the mean energy of the middle 80% of its filled states, over all its element's atoms, and its marks are the means around their 10% and 90% points. Its count includes its share of the bonds, so a formally empty shell has one too.", "Energies are from the Fermi level, and states are counted down to −12 eV, or −17 for La 5d. A shell may have gaps between its marks, so its centre is a mean and needn't be a level. Weight in a distant band can pull a mark far out, and the centre too.", "Densities of states are of both spins, and are converged to about 5%, except beside narrow peaks and in dips. Those at the Fermi level are averaged over about 0.1 eV, so beside a steep edge they take in its tail.", "The rest of the states lies in shells that aren't named, such as most elements' outer s, or in no orbital, as between the atoms. Most metals' empty p shells aren't projected on, so their neighbours' counts and shares take in part of that weight.", "The empty d shell of Sr is projected on for the shares, and not for the counts.", "The d shells of Sr and La are wide enough to take in part of the neighbours' states, so their weight in the filled states and at the Fermi level can be too high.", "The f shell of La is empty in the free atom, so its count is mixed in from other states, and its weight in the filled states and at the Fermi level depends much on the projection.", "The remaining notes are on the crystal's structure and ground state.", "r²SCAN puts the magnetic metals Cr, Fe and Co too low in energy beside many of their compounds, so one that has been made can seem unstable, most of all where that element is among its competing phases."], "values": {"filled_shells": {"La 5d": {"electrons_per_atom": 2.4, "centre_eV": -1.19, "lower_mark_eV": -2.4, "upper_mark_eV": -0.3}, "La 4f": {"electrons_per_atom": 0.1, "centre_eV": -1.19, "lower_mark_eV": -2.2, "upper_mark_eV": -0.2}, "Co 3d": {"electrons_per_atom": 7.9, "centre_eV": -1.74, "lower_mark_eV": -2.2, "upper_mark_eV": -0.9}}, "states_at_the_fermi_level_per_eV_per_atom": 0.9, "mean_states_per_eV_per_atom_in_ranges_from_the_fermi_level": {"−1.5 to 0 eV": 1.26, "−0.3 to 0 eV": 1.0, "0 to 0.3 eV": 0.91, "0 to 1.5 eV": 1.48}, "shares_at_the_fermi_level_percent": {"La 5d": 66, "Co 3d": 9, "La 4f": 7, "Sr 4d": 6, "the rest": 13}, "states_at_the_fermi_level_per_eV_per_atom_of_its_element": {"Sr 4d": 0.59, "La 5d": 0.81, "La 4f": 0.081, "Co 3d": 0.44}}, "structure": {"cell": {"a": 14.839, "b": 7.274, "c": 6.801, "beta": 93.18}, "sites": [["Sr", "2a", 0, 0, 0], ["La", "4i", 0.2307, 0, 0.8916], ["La", "4i", 0.4205, 0, 0.1898], ["La", "8j", 0.1308, 0.2336, 0.4223], ["Co", "4i", 0.2718, 0, 0.322]], "relaxed_in": "r²SCAN", "starting_structure": "a calculated one from the Alexandria database"}, "ground_state": {"method": "r²SCAN", "program": "our DFT code", "energy_above_hull_meV_per_atom": 86, "magnetic_order": "none"}, "notes_on_the_results": {"notes": ["Within 1.5 eV of the Fermi level the density of states, per eV and atom and averaged over about 0.1 eV, is highest (2.42) at the upper end of that range. Within 1.5 eV of the Fermi level it is lowest (0.84) at −1.25 eV."]}, "run_times": {"this_property": ["Our DFT code, r²SCAN single point with density of states, 2 runs (11 atoms, 6×6×6 k-mesh, 10×10×10 k-mesh for the density of states): 57 s to 3.6 min each on 16 vCPUs.", "Of these, the runs added for the analysis of the shells (methods run: r²SCAN) used 15 vCPU-minutes.", "Of these, the runs added for the analysis of the Fermi level (methods run: r²SCAN) used 57 vCPU-minutes.", "A calculation may also rest on runs that weren't added for it."]}}